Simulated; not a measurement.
{"formula": "Sr3Zn2Ga4", "space_group": "C2/m", "property": "orbital make-up of the electronic states", "method": {"name": "r²SCAN, with Löwdin's projections of the states", "program": "our DFT code", "known_error": "In our tests on 61 crystals, our DFT code and VASP agreed within 0.05 eV on a centre and 1 point on a share nine times in ten, but another choice of orbitals often changes a share by 10 to 60% of itself, and typically moves a centre by 0.1 eV, or by 0.3 for an early metal's d and 0.7 for a metal's p."}, "notes": ["Our DFT code projects the states on free atoms' orbitals, made orthogonal by Löwdin's method, and our own script averages over energy, so counts and shares are approximate.", "A shell's centre is the mean energy of the middle 80% of its filled states, over all its element's atoms, and its marks are the means around their 10% and 90% points. Its count includes its share of the bonds, so a formally empty shell has one too.", "In our tests against measurement (in arXiv:1505.05245 and arXiv:2007.11150), r²SCAN put the d states of Zn and Cd 1.6 to 3.2 eV too high.", "Energies are from the Fermi level, and states are counted down to −17 eV. A shell may have gaps between its marks, so its centre is a mean and needn't be a level. Weight in a distant band can pull a mark far out, and the centre too.", "Densities of states are of both spins, and are converged to about 5%, except beside narrow peaks and in dips. Those at the Fermi level are averaged over about 0.1 eV, so beside a steep edge they take in its tail.", "The rest of the states lies in shells that aren't named, such as most elements' outer s, or in no orbital, as between the atoms. Most metals' empty p shells aren't projected on, so their neighbours' counts and shares take in part of that weight.", "The empty d shell of Sr is projected on for the shares, and not for the counts.", "The d shell of Sr is wide enough to take in part of the neighbours' states, so its weight at the Fermi level can be too high."], "values": {"filled_shells": {"Zn 3d": {"electrons_per_atom": 10.0, "centre_eV": -7.29, "lower_mark_eV": -7.5, "upper_mark_eV": -7.1}, "Ga 4s": {"electrons_per_atom": 1.4, "centre_eV": -6.17, "lower_mark_eV": -8.2, "upper_mark_eV": -2.4}, "Ga 4p": {"electrons_per_atom": 3.0, "centre_eV": -1.81, "lower_mark_eV": -5.6, "upper_mark_eV": -0.3}}, "states_at_the_fermi_level_per_eV_per_atom": 0.6, "mean_states_per_eV_per_atom_in_ranges_from_the_fermi_level": {"−1.5 to 0 eV": 0.59, "−0.3 to 0 eV": 0.6, "0 to 0.3 eV": 0.59, "0 to 1.5 eV": 0.41}, "shares_at_the_fermi_level_percent": {"Ga 4p": 53, "Sr 4d": 34, "Ga 4s": 1, "Zn 3d": 1, "the rest": 11}, "states_at_the_fermi_level_per_eV_per_atom_of_its_element": {"Sr 4d": 0.61, "Zn 3d": 0.014, "Ga 4s": 0.02, "Ga 4p": 0.72}}, "structure": {"cell": {"a": 11.955, "b": 4.368, "c": 8.893, "beta": 98.14}, "sites": [["Sr", "2a", 0, 0, 0], ["Sr", "4i", 0.3314, 0, 0.3315], ["Zn", "4i", 0.3904, 0, 0.7223], ["Ga", "4i", 0.0565, 0, 0.3938], ["Ga", "4i", 0.2806, 0, 0.9484]], "relaxed_in": "r²SCAN", "starting_structure": "a calculated one from the Alexandria database"}, "ground_state": {"method": "r²SCAN", "program": "our DFT code", "energy_above_hull_meV_per_atom": 15, "magnetic_order": "none"}, "notes_on_the_results": {"notes": ["Within 1.5 eV of the Fermi level the density of states, per eV and atom and averaged over about 0.1 eV, is highest (0.70) at −0.75 eV. It stays above half of that from −1.98 to +0.93 eV, which reaches beyond those 1.5 eV. Within 1.5 eV of the Fermi level it is lowest (0.31) at +1.05 eV."]}, "run_times": {"this_property": ["Our DFT code, r²SCAN single point with density of states, 2 runs (9 atoms, 324 k-points, 2,048-point k-mesh for the density of states): 46 to 51 s each on 16 vCPUs (AMD EPYC).", "Of these, the runs added for the analysis of the shells (methods run: r²SCAN) used 14 vCPU-minutes.", "Of these, the runs added for the analysis of the Fermi level (methods run: r²SCAN) used 12 vCPU-minutes.", "A calculation may also rest on runs that weren't added for it."]}}